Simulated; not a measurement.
{"formula": "La3Pd12Sn", "space_group": "P4/mmm", "property": "optical response and colour of a metal", "method": {"name": "r²SCAN", "program": "dft", "known_error": "In our tests on 21 metals, its reflectance near 633 nm missed the measured one by 4 percentage points in the median, but by 19 to 28 in copper, TiN and AuAl₂, and in an earlier test by 38 in VN."}, "notes": ["The spectrum is that of independent particles, without local fields or spin–orbit coupling. The free electrons' damping isn't calculated, but taken as 0.1 eV. The transitions between bands are smeared by 0.1 eV, and their lifetimes, which would smooth peaks and dips, are left out.", "A reflectance is a flat surface's at normal incidence, and the colour is that of its mirror reflection in daylight. They and ε are means over polarisations. The film is free-standing and has that mean ε, and the sunlight is AM1.5G. The sphere is far smaller than the wavelength, and a value for a range is a mean over photon energy.", "r²SCAN misplaces the f levels of La, so the transitions from or to them are unreliable.", "The lowest plasmon is taken as the first energy at which ε₁ rises through zero with an ε₂ under 2, or under 5 if that zero is sharp. The strongest peak of energy loss can lie far higher. Over 8 eV ε₁ often grazes zero, so the plasmon can be many eV wide, and another zero could have counted. Its energy hasn't been tested against measurement."], "structure": {"cell": {"a": 4.176, "c": 16.447}, "sites": [["La", "1a", 0, 0, 0], ["La", "2g", 0, 0, 0.2563], ["Pd", "1c", 0.5, 0.5, 0], ["Pd", "1d", 0.5, 0.5, 0.5], ["Pd", "2h", 0.5, 0.5, 0.2591], ["Pd", "4i", 0, 0.5, 0.1287], ["Pd", "4i", 0, 0.5, 0.387], ["Sn", "1b", 0, 0, 0.5]], "relaxed_in": "r²SCAN", "starting_structure": "a calculated one from the Alexandria database"}, "values": {"unscreened_plasma_energy_of_free_electrons_eV": 3.26, "least_unscreened_plasma_energy_over_polarisations_eV": 2.75, "polarisation_of_plasmon_and_onset": "across c", "lowest_plasmon_eV": 9.96, "interband_onset_eV": null, "reflectance_percent": {"450 nm": 50, "550 nm": 49, "633 nm": 49, "650 nm": 49}, "permittivity_at_633_nm": {"ε1": 8.6, "ε2": 20}, "interband_ε2": {"0.5 eV": 43, "0.75 eV": 24, "1 eV": 15, "1.25 eV": 14, "1.5 eV": 19, "2 eV": 19, "3 eV": 17, "5 eV": 11}, "colour_CIELAB": {"L*": 75, "a*": 0, "b*": -2, "C*": 2}, "sunlight_absorbed_by_an_opaque_piece_percent": 50, "daylight_through_a_10_nm_film_percent": 22, "width_of_hyperbolic_range_eV": 0.0, "absorption_of_a_small_sphere_in_water_um2_per_um3": {"400 to 700 nm": 12, "700 to 1350 nm": 5.2}, "mean_interband_ε2_from_800_to_2500_nm": 20}, "ground_state": {"method": "r²SCAN", "program": "dft", "energy_above_hull_meV_per_atom": 13, "magnetic_order": "none"}, "notes_on_the_results": {"notes": ["The free electrons' plasma energy is 3.26 eV (3.5 across c and 2.8 along c). The plasmon is given for light polarised across c, where the crystal conducts best. That polarisation's ε₁ first rises through zero at 0.86 eV, but with an ε₂ of 16 that is too damped to count as a plasmon. The lowest zero that is sharp, or has little loss, is the plasmon at 9.96 eV.", "Up to 8 eV, the mean ε₂ of the transitions between bands has a local peak of 20 at 2.5 eV. For light polarised across c, the ε₂ of the transitions between bands is already over 1 at 0.3 eV, the lowest energy that is looked at, so no onset is given. A clear window, in which it stays under 1 just above the plasmon, is looked for only where the plasmon lies under 5 eV.", "At 633 nm, depending on the polarisation, it reflects 48% across c and 51% along c, a contrast of 3 points.", "Between 0.5 and 5 eV, a small sphere of it in water absorbs with its most prominent peak at 1.12 eV, where its cross-section for each volume is 6.4 μm² per μm³ and ε is −0.93 + 11i for the polarisation that absorbs most. By 5 eV that cross-section has risen further, to 50. The sphere's plasmon needs ε₁ near −3.5 and a small ε₂.", "From 0.86 eV to 1.13 eV, ε₁ is negative for one polarisation and positive for another, and that is the widest of several such stretches. But to count as hyperbolic it has to be larger in size than ε₂ in both, and no such range is 0.05 eV wide. Within that stretch it comes nearest at 1.02 eV, where ε is 6.8 + 14i across c and −8.0 + 17i along c."]}, "run_times": {"this_property": ["r²SCAN single point with independent-particle optics (16 atoms, 256 k-points, 128-point k-mesh for the optics, 313 bands, k·p interpolation between the k-points): 9.5 min on 4 vCPUs (Intel Xeon)."]}}